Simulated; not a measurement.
{"title": "He dissolved in β-W, between its sites and at its vacancies", "series": ["He in elemental metals, at vacancies", "He in elemental metals, between the sites", "Light impurities in β-W, at vacancies", "Light impurities in β-W, between the sites"], "method": "Plane-wave PAW DFT in VASP 6.6.1, in a neutral periodic cell of the ideal crystal, of fixed size, with no spin–orbit coupling. The supercells have no spin, though PBEsol tested the guest's main structures for a moment. The learned potentials PET-MAD-S 1.6 and PET-OMAD-S 1.0 proposed structures and shaped the optimiser's steps, and give none of the values. r²SCAN relaxed them with quicker settings: a coarse 2×2×2 k-mesh, a smearing of 0.2 eV, a cutoff of 400 eV, and softer PAW datasets, some with fewer semicore shells. Those also gave the guest's force constants, by central differences with the host held still. Its final energies are single points at 500 eV, with the recommended or harder datasets, on a 4×4×4 mesh in the coarse mesh's density (Harris's energy), extrapolated from a smearing of 0.1 eV to none. For those each structure was given any symmetry that it had within 0.1 Å, and stretched to those datasets' lattice, which was relaxed at 800 eV. r²SCAN+rVV10, PBEsol and RPBE gave single points at those structures on the coarse mesh, stretched to each one's own lattice (for r²SCAN+rVV10 only to first order, by the pressure), and take r²SCAN's correction for the mesh and its force constants. Each relaxed its own gases and elements.", "search": "Each potential relaxed the guest from starts all over the crystal and within 2.8 Å of each vacancy, and shook the lowest forms. r²SCAN screened the unlike low ones by single points, and relaxed the likeliest. A lower form can be missed, and the guest meets no other defect or guest. Twenty random cases were searched again, harder and from another seed but with the same potentials. They gave no lower interstitial, and one trap that was 0.04 eV lower. ", "definitions": "A solution energy is that of putting one guest atom in the crystal, in the lowest form found, and is positive where that costs energy. It's static unless it has the zero-point energies, of the guest and the gas alone. At a vacancy the guest may take the empty site or lie beside it, and the removed atom joins the host. A binding energy is that gained when an interstitial guest meets a vacancy that is already there. A solubility is the guests per host atom in equilibrium with 1 bar of each named gas, for an ideal gas and guests that don't meet. Above about −2 it only says how far the guest's activity must fall for the solution to be dilute, and any compound that the guest forms with the host would cap it. Values at a temperature count the guest's own harmonic vibrations and its equivalent places, but not the host's vibrations, expansion, melting or changes of phase, which can be worth a decade or two. A relaxation volume is the defect's swelling of the crystal at a fixed shape: the rise in the cell's pressure times its volume, over the bulk modulus for an even scaling of the perfect crystal. A free crystal's can differ much where the crystal is anisotropic or its atoms shift under pressure, and a small one even in sign. The strain energy is roughly what the even swelling would release, and hasn't been taken off.", "known_errors": "The main method was set against measurements of helium in metals, few of which are the metals of chips: 3 vacancies' binding or dissociation energies were off by 18% on average (0.52 eV, at worst 0.86, and 3 too high), and their changes between hosts by 21%, with the right sign in 3 of the 3 large ones. That had too few cases for a verdict. Any other quantity here is unchecked. In tests, a still finer mesh moved solution and binding energies by up to 0.07 eV (6%) in eight cases, harder datasets at 600 eV by up to 0.04 eV (1%) in six, and a self-consistent density moved five solution energies by up to 0.03 eV (1%). Seventeen metals' vacancies were within 3% of a second program's. The fine mesh's own correction can be 0.6 eV (20 to 60%), so the other methods, which borrow it, aren't wholly independent. The cell's size wasn't tested. Relaxation volumes come from the coarse mesh, and were up to 12% off for five interstitials, and probably about 20% for copper's vacancy, though one doubtful test gave 50%.", "host": {"name": "β-W", "structure": "A15 (the β phase)", "space_group": "Pm-3n (223)", "r²SCAN lattice constants, Å": [5.061, 5.061, 5.061], "r²SCAN bulk modulus, under a uniform stretch with no relaxation, GPa": 316, "supercell": "128 sites, about 14 Å or more from their images"}, "forms": {"as an interstitial": {"solution energy, eV": {"from He gas": {"static": {"r²SCAN": 5.74, "r²SCAN+rVV10": 5.73, "PBEsol": 5.41, "RPBE": 5.79}, "with zero-point energies": {"r²SCAN": 5.83, "r²SCAN+rVV10": 5.82, "PBEsol": 5.5, "RPBE": 5.89}}}, "agreement": "r²SCAN, r²SCAN+rVV10, PBEsol and RPBE put the static solution energy from He gas from 5.41 to 5.79 eV, a spread of 7% of r²SCAN's value.", "log₁₀ of the solubility in this form": {"under He": {"100 °C": {"r²SCAN": -83.9, "r²SCAN+rVV10": -83.8, "PBEsol": -79.5, "RPBE": -84.7}, "400 °C": {"r²SCAN": -49.0, "r²SCAN+rVV10": -48.9, "PBEsol": -46.6, "RPBE": -49.4}, "800 °C": {"r²SCAN": -32.8, "r²SCAN+rVV10": -32.7, "PBEsol": -31.2, "RPBE": -33.0}}}, "r²SCAN's lowest form": {"form": "The guest lies 1.72 Å from the nearest site, which is one of W.", "guest's nearest atoms' distances, Å": {"W": [1.81, 2.03, 2.03, 2.03]}, "guest's Bader charge, e": -0.2, "guest's Bader volume, Å³": 3.4, "quanta of the guest's vibrations, meV": [52, 52, 84], "relaxation volume, Å³": 5.2, "strain energy of the fixed cell, eV": 0.01, "atoms around the guest (x y z from it, Å)": "W -1.04 -1.04 1.04; W 1.69 -1.08 -0.28; W -1.08 0.28 -1.69; W 0.28 1.69 1.08; W 1.55 1.55 -1.55; W -1.01 -2.27 -1.55; W 1.55 -1.01 2.27; W -2.27 1.55 1.01; W 1.55 -0.99 -2.80; W 2.80 1.55 0.99; W -0.99 2.80 -1.55"}, "other low forms": [{"static energy over that form, eV": {"r²SCAN": 0.08, "r²SCAN+rVV10": 0.08, "PBEsol": 0.1, "RPBE": 0.09}, "in r²SCAN": {"form": "The guest lies 1.79 Å from the nearest site, which is one of W.", "guest's nearest atoms' distances, Å": {"W": [1.95, 1.95, 1.95, 1.95]}, "guest's Bader charge, e": -0.19, "guest's Bader volume, Å³": 3.3, "quanta of the guest's vibrations, meV": [56, 56, 68], "relaxation volume, Å³": 5.3, "strain energy of the fixed cell, eV": 0.01, "atoms around the guest (x y z from it, Å)": "W 0.00 1.34 -1.42; W 0.00 -1.34 -1.42; W 1.34 0.00 1.42; W -1.34 0.00 1.42; W 2.53 0.00 -1.27; W 0.00 2.53 1.27; W -2.53 0.00 -1.27; W 0.00 -2.53 1.27"}}, {"static energy over that form, eV": {"r²SCAN": 0.08, "r²SCAN+rVV10": 0.08, "PBEsol": 0.1, "RPBE": 0.08}, "in r²SCAN": {"form": "The guest lies 1.61 Å from the nearest site, which is one of W.", "guest's nearest atoms' distances, Å": {"W": [1.84, 1.88, 2.05, 2.05]}, "guest's Bader charge, e": -0.2, "guest's Bader volume, Å³": 3.4, "quanta of the guest's vibrations, meV": [42, 62, 89], "relaxation volume, Å³": 5.6, "strain energy of the fixed cell, eV": 0.01, "atoms around the guest (x y z from it, Å)": "W 0.97 0.00 1.56; W -1.87 0.00 0.22; W 1.04 1.33 -1.17; W 1.04 -1.33 -1.17; W -1.63 0.00 -2.34; W -0.34 -2.54 1.46; W -0.34 2.54 1.46; W -1.59 -2.52 -1.07; W -1.59 2.52 -1.07; W -1.61 0.00 2.74; W 3.47 0.00 0.19"}}]}, "at a vacancy": {"site": "W has 2 kinds of site, and its lowest vacancy found is on the Wyckoff site 6c with or without the guest.", "lone vacancy's formation energy, eV": {"r²SCAN": 3.78, "r²SCAN+rVV10": 3.92, "PBEsol": 3.84, "RPBE": 3.53}, "solution energy, with the making of the vacancy, eV": {"from He gas": {"static": {"r²SCAN": 5.56, "r²SCAN+rVV10": 5.66, "PBEsol": 5.47, "RPBE": 5.4}, "with zero-point energies": {"r²SCAN": 5.64, "r²SCAN+rVV10": 5.74, "PBEsol": 5.55, "RPBE": 5.48}}}, "binding energy, eV": {"static": {"r²SCAN": 3.96, "r²SCAN+rVV10": 3.99, "PBEsol": 3.78, "RPBE": 3.93}, "with zero-point energies": {"r²SCAN": 3.97, "r²SCAN+rVV10": 4.0, "PBEsol": 3.79, "RPBE": 3.94}}, "agreement": "r²SCAN, r²SCAN+rVV10, PBEsol and RPBE put the static binding energy from 3.78 to 3.99 eV, a spread of 5% of r²SCAN's value.", "log₁₀ of the vacancies per host atom that would trap half of the guests": {"100 °C": {"r²SCAN": -52.8, "r²SCAN+rVV10": -53.2, "PBEsol": -50.3, "RPBE": -52.3}, "400 °C": {"r²SCAN": -28.8, "r²SCAN+rVV10": -29.0, "PBEsol": -27.5, "RPBE": -28.6}, "800 °C": {"r²SCAN": -17.7, "r²SCAN+rVV10": -17.8, "PBEsol": -16.8, "RPBE": -17.5}}, "log₁₀ of the solubility in this form, with vacancies in equilibrium": {"under He": {"100 °C": {"r²SCAN": -81.8, "r²SCAN+rVV10": -83.1, "PBEsol": -80.6, "RPBE": -79.5}, "400 °C": {"r²SCAN": -48.1, "r²SCAN+rVV10": -48.8, "PBEsol": -47.4, "RPBE": -46.8}, "800 °C": {"r²SCAN": -32.4, "r²SCAN+rVV10": -32.9, "PBEsol": -32.0, "RPBE": -31.6}}}, "in r²SCAN": {"form": "The guest is on a site of W, 0.0 Å from its centre.", "guest's nearest atoms' distances, Å": {"W": [2.4, 2.4, 2.79, 2.79, 2.79, 2.79, 3.11, 3.11, 3.11, 3.11, 3.11, 3.11, 3.11, 3.11]}, "guest's Bader charge, e": -0.11, "guest's Bader volume, Å³": 5.0, "quanta of the guest's vibrations, meV": [34, 64, 64], "relaxation volume, Å³": -3.9, "strain energy of the fixed cell, eV": 0.01, "atoms around the guest (x y z from it, Å)": "W -2.40 0.00 0.00; W 2.40 0.00 0.00; W -1.24 0.00 -2.50; W 1.24 -2.50 0.00; W -1.24 0.00 2.50; W 1.24 2.50 0.00; W 1.27 1.27 2.53; W -1.27 2.53 1.27; W -1.27 -2.53 -1.27; W 1.27 -1.27 2.53; W -1.27 -2.53 1.27; W 1.27 1.27 -2.53; W -1.27 2.53 -1.27; W 1.27 -1.27 -2.53"}}}, "run_times": ["a perfect crystal, relaxed in r²SCAN in VASP, 3 runs (1 to 8 atoms): 75 to 435 s each on 32 vCPUs (AMD EPYC).", "a perfect crystal, relaxed in PBEsol in VASP, 2 runs (1 to 8 atoms): 55 to 154 s each on 32 vCPUs (AMD EPYC).", "a perfect crystal, relaxed in RPBE in VASP, 2 runs (1 to 8 atoms): 168 to 237 s each on 32 vCPUs (AMD EPYC, Intel Xeon).", "a perfect crystal, relaxed in r²SCAN+rVV10 in VASP, 2 runs (1 to 8 atoms): 73 to 271 s each on 32 vCPUs (AMD EPYC).", "a reference gas, relaxed in r²SCAN in VASP, with its vibrations (1 atoms): 48 s on 16 vCPUs (AMD EPYC).", "a reference gas, relaxed in PBEsol in VASP, with its vibrations (1 atoms): 33 s on 16 vCPUs (AMD EPYC).", "a reference gas, relaxed in RPBE in VASP, with its vibrations (1 atoms): 43 s on 16 vCPUs (AMD EPYC).", "a reference gas, relaxed in r²SCAN+rVV10 in VASP, with its vibrations (1 atoms): 65 s on 16 vCPUs (AMD EPYC).", "single points in r²SCAN and r²SCAN+rVV10 in VASP, with Bader charges by critic2, and r²SCAN's levels on the fine mesh, 9 runs (127 to 129 atoms): 5,228 to 16,604 s each on 32 vCPUs (AMD EPYC, Intel Xeon).", "a PBEsol single point in VASP, on the coarse mesh, 9 runs (127 to 129 atoms): 1,669 to 3,482 s each on 16 vCPUs (AMD EPYC, Intel Xeon).", "a RPBE single point in VASP, on the coarse mesh, 9 runs (127 to 129 atoms): 2,058 to 2,678 s each on 16 vCPUs (AMD EPYC, Intel Xeon).", "a search for forms and paths with the learned potential PET-MAD-S 1.6, which only proposes structures (129 atoms): 2,964 s on 8 vCPUs (AMD EPYC).", "a search for forms and paths with the learned potential PET-OMAD-S 1.0, which only proposes structures (129 atoms): 650 s on 8 vCPUs (AMD EPYC).", "the choice of the next runs, with any further paths from the learned potential PET-MAD-S 1.6, 5 runs: 2 to 3 s each on 4 vCPUs (AMD EPYC).", "a r²SCAN single point in VASP, to screen a proposed structure, 19 runs (127 to 129 atoms): 1,414 to 3,971 s each on 16 vCPUs (AMD EPYC, Intel Xeon).", "a r²SCAN relaxation in VASP, with the guest's force constants, 6 runs (128 to 129 atoms): 5,983 to 9,627 s each on 32 vCPUs (AMD EPYC, Intel Xeon).", "a r²SCAN search for a saddle in VASP, with the guest's force constants and a descent to its ends, 3 runs (129 atoms): 9,690 to 12,390 s each on 32 vCPUs (AMD EPYC, Intel Xeon).", "PBEsol single points in VASP, with and without spin, 3 runs (128 to 129 atoms): 3,812 to 6,900 s each on 16 vCPUs (AMD EPYC).", "a search for single sites' forms with the learned potential PET-MAD-S 1.6, which only proposes structures (127 atoms): 372 s on 4 vCPUs (AMD EPYC).", "a search for single sites' forms with the learned potential PET-OMat-S 1.0, which only proposes structures (127 atoms): 322 s on 4 vCPUs (AMD EPYC).", "a r²SCAN relaxation in VASP, 2 runs (127 atoms): 3,703 to 4,200 s each on 32 vCPUs (AMD EPYC).", "a search for the guest's forms at a vacancy with the learned potential PET-MAD-S 1.6, which only proposes structures (128 atoms): 987 s on 8 vCPUs (AMD EPYC).", "a search for the guest's forms at a vacancy with the learned potential PET-OMAD-S 1.0, which only proposes structures (128 atoms): 261 s on 8 vCPUs (AMD EPYC)."]}